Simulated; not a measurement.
{"formula": "ThAgSn", "space_group": "P6_3/mmc", "property": "orbital make-up of the electronic states", "method": {"name": "r²SCAN, with Löwdin's projections of the states", "program": "our DFT code", "known_error": "In our tests on 61 crystals, our DFT code and VASP agreed within 0.05 eV on a centre and 1 point on a share nine times in ten, but another choice of orbitals often changes a share by 10 to 60% of itself, and typically moves a centre by 0.1 eV, or by 0.3 for an early metal's d and 0.7 for a metal's p."}, "notes": ["Our DFT code projects the states on free atoms' orbitals, made orthogonal by Löwdin's method, and our own script averages over energy, so counts and shares are approximate.", "A shell's centre is the mean energy of the middle 80% of its filled states, over all its element's atoms, and its marks are the means around their 10% and 90% points. Its count includes its share of the bonds, so a formally empty shell has one too.", "Energies are from the Fermi level, and states are counted down to −12 eV, or −17 for Th 6d, Sn 5s and Sn 5p. A shell may have gaps between its marks, so its centre is a mean and needn't be a level. Weight in a distant band can pull a mark far out, and the centre too.", "Densities of states are of both spins, and are converged to about 5%, except beside narrow peaks and in dips. Those at the Fermi level are averaged over about 0.1 eV, so beside a steep edge they take in its tail.", "The rest of the states lies in shells that aren't named, such as most elements' outer s, or in no orbital, as between the atoms. Most metals' empty p shells aren't projected on, so their neighbours' counts and shares take in part of that weight.", "The d shell of Th is wide enough to take in part of the neighbours' states, so its weight in the filled states and at the Fermi level can be too high.", "The f shell of Th is empty in the free atom, so its count is mixed in from other states, and its weight in the filled states and at the Fermi level depends much on the projection.", "These states are calculated without spin–orbit coupling, which would split Sn 5p, Th 5f and Th 6d."], "structure": {"cell": {"a": 4.787, "c": 7.684}, "sites": [["Th", "2a", 0, 0, 0], ["Ag", "2c", "1/3", "2/3", 0.25], ["Sn", "2d", "1/3", "2/3", 0.75]], "relaxed_in": "r²SCAN", "starting_structure": "a calculated one from the Open Quantum Materials Database"}, "values": {"filled_shells": {"Th 6d": {"electrons_per_atom": 3.0, "centre_eV": -2.27, "lower_mark_eV": -6.6, "upper_mark_eV": -0.3}, "Th 5f": {"electrons_per_atom": 0.4, "centre_eV": -1.71, "lower_mark_eV": -5.3, "upper_mark_eV": -0.2}, "Ag 4d": {"electrons_per_atom": 9.7, "centre_eV": -5.47, "lower_mark_eV": -5.9, "upper_mark_eV": -4.6}, "Sn 5s": {"electrons_per_atom": 1.3, "centre_eV": -7.86, "lower_mark_eV": -8.7, "upper_mark_eV": -4.0}, "Sn 5p": {"electrons_per_atom": 3.1, "centre_eV": -2.49, "lower_mark_eV": -5.5, "upper_mark_eV": -1.0}}, "states_at_the_fermi_level_per_eV_per_atom": 0.54, "mean_states_per_eV_per_atom_in_ranges_from_the_fermi_level": {"−1.5 to 0 eV": 0.61, "−0.3 to 0 eV": 0.55, "0 to 0.3 eV": 0.43, "0 to 1.5 eV": 1.05}, "shares_at_the_fermi_level_percent": {"Th 6d": 64, "Th 5f": 15, "Sn 5p": 7, "Ag 4d": 3, "the rest": 11}, "states_at_the_fermi_level_per_eV_per_atom_of_its_element": {"Th 6d": 1.04, "Th 5f": 0.25, "Ag 4d": 0.043, "Sn 5s": 0.008, "Sn 5p": 0.12}}, "ground_state": {"method": "r²SCAN", "program": "our DFT code", "energy_above_hull_meV_per_atom": 0, "magnetic_order": "none"}, "notes_on_the_results": {"notes": ["Within 1.5 eV of the Fermi level the density of states, per eV and atom and averaged over about 0.1 eV, is highest (3.38) at the upper end of that range. Within 1.5 eV of the Fermi level it is lowest (0.33) at −0.55 eV."]}, "run_times": {"this_property": ["Our DFT code, r²SCAN single point with density of states (6 atoms, 405 k-points, 2,304-point k-mesh for the density of states): 63 s on 4 vCPUs (Intel Xeon)."]}}